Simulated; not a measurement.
{"formula": "Ba3Hf2O7", "space_group": "I4/mmm", "property": "point defect", "of": {"defect": "Ba on Hf's site"}, "method": {"name": "r²SCAN supercell at one k-point, searched from several starting structures in PBEsol, relaxed in VASP, given its energies by single points in our DFT code, corrected for its size, and set against HSE06's band edges", "program": "VASP 6.6.1 for the supercells' structures, with our DFT code for their energies, our DFT code for the band edges and the permittivity, and pydefect 0.10.1 for the correction", "known_error": "This sort of defect wasn't checked systematically, but donors' levels deeper than 0.1 eV were 0.4 eV from measured ones on average, and anion vacancies' 0.6 eV; formation energies were 0.5 eV off for Schottky and Frenkel pairs, nearly all in halides, and a like calculation of neutral oxygen vacancies was 0.8 eV off. All those tests but the oxygen vacancies' had VASP's energies for the supercells, and not our DFT code's. The cells weren't relaxed again in our DFT code, which would usually change the energies only slightly. A capture's relaxation and emission peak are more sensitive to that."}, "notes": ["Charges from +4 to −2 were calculated, in a supercell of 108 atoms whose images lie 12.5 Å apart. There, at one mean-value k-point, away from Γ, VASP relaxed 27 defect structures with PBEsol, and then, with r²SCAN, the best at each charge that the defect held. A relaxation stops, often at its first step in the second functional, once it is predicted to gain under 4 meV more in the first or 8 meV in the second, and that gain is counted. One that runs out of steps may have up to 50 meV left. The size correction (after Kumagai and Oba) uses a static permittivity of 22 to 34 by axis.", "This Ba has no valence electron left to give once the defect's charge is −2, so at 0 the further holes are on the host's atoms. Only the nearest neighbours are listed, so longer bonds may be left out. HSE06 often makes so wide a gap too narrow, by a few tenths of an eV or, in the widest, by over 2 eV, so levels may lie further from one edge or both than is given, and one just inside the true gap may be missed. The edges' error also passes into the formation energies of charged states, and of those with a shallow or localised carrier.", "The remaining notes are on the crystal's structure and ground state.", "The gap in r²SCAN is typically 20 to 30% too narrow, by our tests."], "caution": "Some of these results are doubtful; see the notes after them.", "structure": {"cell": {"a": 4.174, "c": 21.815}, "sites": [["Ba", "2a", 0, 0, 0], ["Ba", "4e", 0, 0, 0.1861], ["Hf", "4e", 0, 0, 0.4032], ["O", "2b", 0, 0, 0.5], ["O", "4e", 0, 0, 0.3078], ["O", "8g", 0, 0.5, 0.0958]], "relaxed_in": "r²SCAN", "starting_structure": "a calculated one from the Materials Project"}, "values": {"host_band_gap_eV": 5.19, "stable_charges": null, "transition_levels": [{"charges": "0/-2", "above_valence_band_eV": 1.79, "below_conduction_band_eV": 3.4}], "formation_energy_with_fermi_level_at_valence_band_top_eV": {"0": 4.24, "-1": 6.11, "-2": 7.81}, "formation_energy_with_fermi_level_in_mid_gap_eV": 2.62, "growth_for_these_energies": {"favours_the_defect": "most", "chemical_potentials_from_elements_at_0_K_eV": {"Ba": -4.55, "Hf": -10.44}, "in_equilibrium_with": ["O₂ gas at 1000 K and 1 bar", "solid Ba₂HfO₄ from the Materials Project"]}, "opposite_growth": {"chemical_potentials_from_elements_at_0_K_eV": {"Ba": 0.0, "Hf": -1.16}, "in_equilibrium_with": ["elemental Ba", "solid Ba₄Hf₃O₁₀ from the Materials Project"], "adds_to_formation_energy_eV": 4.73}, "capture_of_a_carrier": {"charge_before": 0, "captures": "electron", "zero_phonon_line_eV": 3.31, "relaxation_energy_eV": null, "mean_phonon_energy_meV": null, "huang_rhys_factor": null, "classical_barrier_to_nonradiative_capture_eV": null, "emission_peak_if_radiative_eV": null, "emission_width_at_300_K_eV": null}}, "ground_state": {"method": "r²SCAN", "program": "our DFT code", "energy_above_hull_meV_per_atom": 0, "magnetic_order": "none"}, "notes_on_the_results": {"notes": ["Aligned by the mean electrostatic potential, HSE06's valence-band top lies 0.71 eV below r²SCAN's, and its conduction-band bottom 0.33 eV above r²SCAN's, whose gap is 4.14 eV with the supercell's settings. These values leave out spin–orbit coupling, which narrows the ground state's gap by 0.04 eV. Unless it is said below, a deep level stays put while those edges move, so its depth changes by that edge's shift.", "The formation energies and levels are from single points in our DFT code with r²SCAN, at the same k-point, on the structures that VASP relaxed: the perfect cell's and the defect's at charges of +4, +3, +2, +1, 0, −1 and −2, and also as the trapped hole distorts it. The elements' energies are our DFT code's too, as the chemical potentials are. The structures, the spins, the orbitals that decide which states count and the relaxation that follows a capture are VASP's. So are r²SCAN's own gap and band edges above.", "The level (0/−2) takes more than one electron at once, but there the charge −1 lies 0.09 eV higher, so near that a negative U isn't shown.", "At a charge of −2, it has 6 O at 2.40 to 2.74 Å, where Hf had 6 O at 2.08 to 2.11 Å, and lies 0.5 Å off the site, and one O atom has moved 1.2 Å away from the defect's site. At a charge of 0, it has 6 O at 2.39 to 2.80 Å, where Hf had 6 O at 2.08 to 2.11 Å, and lies 0.7 Å off the site, and one O atom has moved 1.8 Å away from the defect's site, and two O have formed a bond of 1.50 Å. At a charge of +1, with one unpaired electron and 54% of the atoms' spin on one O, it has 6 O at 2.37 to 2.69 Å, where Hf had 6 O at 2.08 to 2.11 Å, and lies 0.5 Å off the site, and one O atom has moved 1.7 Å away from the defect's site, and two O have formed a bond of 1.49 Å. At a charge of +3, with one unpaired electron and 88% of the atoms' spin on two O, it has 6 O at 2.40 to 2.64 Å, where Hf had 6 O at 2.08 to 2.11 Å, and lies 0.5 Å off the site, and 2 O atoms have moved 1.3 to 1.6 Å off their sites, and two O have formed a bond of 1.49 Å.", "At a charge of 0 the defect can capture an electron from the conduction-band bottom, which frees 3.31 eV. The energy that the atoms then give to phonons is uncertain, since before they move the captured carrier may lie partly in a band, so it isn't given, and nor is what follows from it. Any error in HSE06's gap passes into these energies. This capture is at the level (0/−1), 1.87 eV above the valence-band top and 3.31 eV below the conduction-band bottom. That isn't among the levels above, since the state at a charge of −1 misses being stable by 0.09 eV where it comes nearest. In that state, with one unpaired electron and 89% of the atoms' spin on two O, it has 6 O at 2.39 to 2.66 Å, where Hf had 6 O at 2.08 to 2.11 Å, and lies 0.5 Å off the site, and one O atom has moved 1.5 Å away from the defect's site.", "At a charge of +1, but for the move of the valence-band top to HSE06's, holes are bound hardly more deeply than in the perfect crystal, if at all, and may lie on the host. So that charge isn't counted. The closed shell at a charge of +2 came out unstable beside a stable open one, from whose structure it wasn't started. So a lower form or spin of it may have been missed, and its energy and levels aren't settled. Whether a charge more positive than 0 is stable isn't known, since that turns on an energy that this method can't give.", "These numbers aren't settled, and are only for information. The charges that came out stable are +3, +1, 0 and −2. With the Fermi level at the valence-band top, the formation energy came out at 2.73 eV at a charge of +4, 1.43 eV at +3, 4.26 eV at +2 and 3.12 eV at +1. Counted from the valence-band top, the runs put the level (+3/+1) at 0.85 eV and the level (+1/0) at 1.12 eV.", "O₂ is taken as no richer than at 1000 K and 1 bar, and all else is at 0 K. With the Fermi level less than 1.28 eV below the conduction-band bottom its energy is below zero, so it would form until it had pushed the Fermi level back. The supercell's shape and volume were held, and the strain around this Ba reaches its images, so the formation energies may be too high or too low."]}, "run_times": {"this_property": ["Our DFT code, r²SCAN single point, 10 runs: from 14 s (12 atoms, 64 k-points) to 7.0 min (108 atoms, 1 k-point, spin-polarised, charged cell) on 4 vCPUs, summing to 32 min.", "Our DFT code, HSE06 single point with band energies (12 atoms, 25 k-points, bands at 5 k-points): 24 s on 16 vCPUs (AMD EPYC).", "Our DFT code, r²SCAN single point with band energies (12 atoms, 147 k-points, bands at 4 k-points): 14 s on 4 vCPUs (Intel Xeon Platinum 8488C).", "Our DFT code, r²SCAN DFPT Γ-point phonons, permittivity and Born charges with their ground state (12 atoms, 64 k-points, further k-points of its own for the field's response): 27 s on 16 vCPUs (Intel Xeon).", "pydefect, finite-size charge corrections, 38 runs: 2 to 7 s each on 4 vCPUs, summing to 2.1 min.", "Our DFT code, r²SCAN single point with band energies (12 atoms, 147 k-points, bands at 19 k-points): 28 s on 4 vCPUs (Intel Xeon).", "Its runs, timed or not, include those on the perfect crystal, and any on an element, but not those behind its hull of competing phases."]}}